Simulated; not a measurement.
{"formula": "LiScGeO4", "space_group": "Pnma", "property": "Seebeck coefficient against doping and temperature", "of": {"carriers": "holes"}, "method": {"name": "Boltzmann equation at a constant relaxation time, on r²SCAN's bands with spin–orbit coupling", "program": "The DFT code and BoltzTraP2 26.3.1", "known_error": "In our only tests with gaps over 1 eV in r²SCAN, on three oxides and TiCoSb, whose gaps reach 2.2 eV, it fell short of all 14 measured coefficients, typically by a third. Our checks add no k-points between the lines that a note describes, so a value can occasionally be off by several times what they show, above all where many bands cross near an edge, as in a supercell."}, "notes": ["Each mass is that of one parabolic band with as many holes and the same conductivity or Seebeck coefficient.", "While one sign of carrier conducts, the coefficient depends on how the relaxation time changes with energy, and not on its length. The second set of values has scattering in proportion to the density of states, which in doped crystals missed measurements by more, nearly always falling short, and sometimes had the wrong sign.", "Doping only moves the Fermi level in the static crystal's bands, which is crude at 10²¹ per cm³. Phonon drag and polarons are left out, and whether the crystal can be so doped or so heated isn't calculated.", "The remaining notes are on the crystal's structure and ground state.", "The gap in r²SCAN is typically 20 to 30% too narrow, by our tests."], "caution": "Some of these results are doubtful; see the notes after them.", "values": {"net_doping_per_cm3": [1e+18, 1e+19, 1e+20, 1e+21], "seebeck_coefficient_microvolt_per_K": {"300 K": [694, 496, 301, 131], "600 K": [779, 580, 383, 190], "900 K": [818, 620, 422, 225]}, "seebeck_coefficient_with_scattering_by_density_of_states_microvolt_per_K": {"300 K": [642, 443, 248, 88], "600 K": [735, 537, 340, 155], "900 K": [779, 580, 382, 188]}, "seebeck_coefficient_by_axis_microvolt_per_K": {"a": {"300 K": [689, 490, 294, 110], "600 K": [782, 584, 386, 201], "900 K": [850, 652, 454, 265]}, "b": {"300 K": [703, 505, 310, 139], "600 K": [783, 585, 387, 192], "900 K": [816, 618, 419, 221]}, "c": {"300 K": [632, 433, 234, 33], "600 K": [712, 513, 316, 135], "900 K": [802, 604, 407, 230]}}, "conductivity_over_relaxation_time_1e18_per_ohm_m_s": {"300 K": [0.011, 0.11, 1.1, 9.5], "600 K": [0.0087, 0.087, 0.87, 8.1], "900 K": [0.0072, 0.071, 0.71, 6.7]}, "conductivity_over_relaxation_time_by_axis_1e18_per_ohm_m_s": {"a": {"300 K": [0.0026, 0.026, 0.26, 2.2], "600 K": [0.002, 0.02, 0.2, 1.8], "900 K": [0.0018, 0.018, 0.17, 1.7]}, "b": {"300 K": [0.026, 0.26, 2.6, 25], "600 K": [0.023, 0.23, 2.3, 21], "900 K": [0.019, 0.19, 1.9, 18]}, "c": {"300 K": [0.0035, 0.034, 0.32, 1.6], "600 K": [0.0016, 0.015, 0.15, 1.0], "900 K": [0.001, 0.01, 0.1, 0.86]}}, "fermi_level_below_the_valence_band_top_eV": {"300 K": [-0.15, -0.09, -0.02, 0.06], "600 K": [-0.35, -0.23, -0.11, 0.02], "900 K": [-0.58, -0.4, -0.22, -0.03]}, "conductivity_mass_in_electron_masses": {"300 K": [2.6, 2.6, 2.6, 3.0], "600 K": [3.2, 3.2, 3.3, 3.5], "900 K": [3.9, 3.9, 4.0, 4.2]}, "seebeck_mass_in_electron_masses": {"300 K": [4.7, 4.7, 4.8, 5.0], "600 K": [4.6, 4.6, 4.5, 4.4], "900 K": [4.1, 4.1, 4.1, 4.0]}, "highest_power_factor_over_relaxation_time_1e10_W_per_m_K2_s": {"300 K": 16, "600 K": 29, "900 K": 34}, "doping_at_that_power_factor_per_cm3": {"300 K": 8e+20, "600 K": 1e+21, "900 K": 1e+21}, "seebeck_coefficient_at_that_power_factor_microvolt_per_K": {"300 K": 143, "600 K": 190, "900 K": 225}, "gap_of_these_bands_eV": 4.79}, "structure": {"cell": {"a": 10.653, "b": 5.992, "c": 4.963}, "sites": [["Li", "4a", 0, 0, 0], ["Sc", "4c", 0.2285, 0.25, 0.4966], ["Ge", "4c", 0.4105, 0.25, 0.052], ["O", "4c", 0.0585, 0.25, 0.2982], ["O", "4c", 0.4037, 0.25, 0.7047], ["O", "8d", 0.1723, 0.5296, 0.7155]], "relaxed_in": "r²SCAN", "starting_structure": "a calculated one from the Materials Project"}, "ground_state": {"method": "r²SCAN", "program": "dft", "energy_above_hull_meV_per_atom": 5, "magnetic_order": "none"}, "notes_on_the_results": {"notes": ["The bands have a gap of 4.79 eV, against a gap of 4.79 eV without spin–orbit coupling.", "Within 0.3 eV of their top, the valence bands have maxima at the zone-boundary point k = (0.5, 0, 0) (one valley, shared by 2 bands), at the zone-boundary point k = (0, 0, 0.5) (one valley, 0.22 eV lower) and at the zone-boundary point k = (0, 0.5, 0.5) (one valley, 0.23 eV lower). Here k is in the reciprocal axes of the conventional cell. Valleys with a barrier of under 15 meV between them count as one. Where two bands cross, the interpolation can make the crossing look like a valley.", "The sums count the calculated bands' states within 1.2 eV of the band edges, with BoltzTraP2's limit on the Fermi function's argument (fd._FD_XMAX) set to 60. For the second set, our script finds the mean squared velocity at each energy in bins of 0.005 meV, on up to eight randomly shifted k-meshes.", "BoltzTraP2 interpolated the bands from 513 k-points that symmetry leaves distinct, and misses further points near the edges by about 1 meV. The crystal's lattice planes lie up to 10.7 Å apart, so each k-point near a band edge was put on a line of 16 across the zone, at right angles to those planes. As a check, the sums were repeated with lines of half as many, and with a Fourier series that is smoother from one line to the next, each time with other random shifts. That changes the given tables of Seebeck coefficients and conductivities by 4% or less, with a coefficient's size taken as at least 86 μV/K and at most 500.", "The values without an axis are for grains of all orientations side by side. It can conduct under 5% as well along c as it does at best, so the coefficient there is of little use.", "The highest power factor is sought among the dopings of 10¹⁷ to 10²¹ per cm³ that give the coefficient the carriers' own sign, and leave the Fermi level within 0.5 eV of the gap. At 600 and 900 K it is still rising at one of those limits."]}, "run_times": {"this_property": ["r²SCAN+SOC single point with band energies, 3 runs (28 atoms, 36 k-points): from 19 s (bands at 33 k-points) to 1.8 min (bands at 90 k-points) on 16 vCPUs, summing to 2.7 min.", "r²SCAN+SOC single point with band energies, 3 runs (28 atoms, 36 k-points): from 68 s (bands at 131 k-points) to 4.1 min (bands at 132 k-points) on 16 vCPUs (Intel Xeon), summing to 8.9 min.", "BoltzTraP2, band interpolation and Boltzmann transport, 3 runs (28 atoms, 25 bands): from 22 s to 28 s (both of those: 513 irreducible k-points) on 4 vCPUs (Intel Xeon), summing to 74 s.", "BoltzTraP2, band interpolation and search for valleys (28 atoms, 25 bands, 124 irreducible k-points): 3 s on 4 vCPUs (AMD EPYC).", "Together these used 3.2 vCPU-hours."]}}